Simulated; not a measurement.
{"formula": "SrNi2Al9", "space_group": "I4_1/amd", "property": "orbital make-up of the electronic states", "method": {"name": "r²SCAN, with Löwdin's projections of the states", "program": "our DFT code", "known_error": "In our tests on 61 crystals, our DFT code and VASP agreed within 0.05 eV on a centre and 1 point on a share nine times in ten, but another choice of orbitals often changes a share by 10 to 60% of itself, and typically moves a centre by 0.1 eV, or by 0.3 for an early metal's d and 0.7 for a metal's p."}, "notes": ["Our DFT code projects the states on free atoms' orbitals, made orthogonal by Löwdin's method, and our own script averages over energy, so counts and shares are approximate.", "A shell's centre is the mean energy of the middle 80% of its filled states, over all its element's atoms, and its marks are the means around their 10% and 90% points. Its count includes its share of the bonds, so a formally empty shell has one too.", "Energies are from the Fermi level, and states are counted down to −12 eV, or −17 for Al 3p. A shell may have gaps between its marks, so its centre is a mean and needn't be a level. Weight in a distant band can pull a mark far out, and the centre too.", "Densities of states are of both spins, and are converged to about 5%, except beside narrow peaks and in dips. Those at the Fermi level are averaged over about 0.1 eV, so beside a steep edge they take in its tail.", "The rest of the states lies in shells that aren't named, such as most elements' outer s, or in no orbital, as between the atoms. Most metals' empty p shells aren't projected on, so their neighbours' counts and shares take in part of that weight.", "The empty d shell of Sr is projected on for the shares, and not for the counts.", "The d shell of Sr is wide enough to take in part of the neighbours' states, so its weight at the Fermi level can be too high."], "caution": "The crystal's structure or ground state is in some doubt; see the notes after the results.", "structure": {"origin_choice": 2, "cell": {"a": 10.611, "c": 6.967}, "sites": [["Sr", "4a", 0, 0.75, 0.125], ["Ni", "8d", 0, 0, 0.5], ["Al", "4b", 0, 0.25, 0.375], ["Al", "32i", 0.1232, 0.0514, 0.1914]], "relaxed_in": "r²SCAN", "starting_structure": "a calculated one from the Alexandria database"}, "values": {"filled_shells": {"Ni 3d": {"electrons_per_atom": 8.9, "centre_eV": -2.69, "lower_mark_eV": -4.0, "upper_mark_eV": -1.5}, "Al 3p": {"electrons_per_atom": 2.3, "centre_eV": -4.22, "lower_mark_eV": -8.5, "upper_mark_eV": -1.0}}, "states_at_the_fermi_level_per_eV_per_atom": 0.35, "mean_states_per_eV_per_atom_in_ranges_from_the_fermi_level": {"−1.5 to 0 eV": 0.31, "−0.3 to 0 eV": 0.32, "0 to 0.3 eV": 0.39, "0 to 1.5 eV": 0.42}, "shares_at_the_fermi_level_percent": {"Al 3p": 44, "Ni 3d": 16, "Sr 4d": 8, "the rest": 32}, "states_at_the_fermi_level_per_eV_per_atom_of_its_element": {"Sr 4d": 0.35, "Ni 3d": 0.33, "Al 3p": 0.21}}, "ground_state": {"method": "r²SCAN", "program": "our DFT code", "energy_above_hull_meV_per_atom": 44, "magnetic_order": "none"}, "notes_on_the_results": {"notes": ["Within 1.5 eV of the Fermi level the density of states, per eV and atom and averaged over about 0.1 eV, is highest (0.51) at +1.15 eV. Within 1.5 eV of the Fermi level it is lowest (0.23) at −1.30 eV.", "The remaining notes are on the crystal's structure and ground state.", "The crystal lies 44 meV per atom above another structure of this formula, one from the Materials Project in space group P6/mmm."]}, "run_times": {"this_property": ["Our DFT code, r²SCAN single point with density of states, 2 runs (24 atoms, 6×6×6 k-mesh, 11×11×11 k-mesh for the density of states): 42 to 52 s each on 16 vCPUs.", "Of these, the runs added for the analysis of the shells (methods run: r²SCAN) used 11 vCPU-minutes.", "Of these, the runs added for the analysis of the Fermi level (methods run: r²SCAN) used 14 vCPU-minutes.", "A calculation may also rest on runs that weren't added for it."]}}